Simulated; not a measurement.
{"what": "the N 1s, In 3d, Zn 2p and O 1s XPS lines at a defect", "defect": "a vacancy of O", "passivant": "2 N in place of 2 O beside it", "place": "2.3 Å into the amorphous InGaZnO₄ from interface 1, amorphous InGaZnO₄ under amorphous SiO₂", "stack": "amorphous SiO₂ on amorphous InGaZnO₄ (model 2)", "series": ["XPS lines: the passivants of one O vacancy (at O106, a vacancy of O) in a stack of amorphous SiO₂ on amorphous InGaZnO₄ (model 2), by the passivant", "XPS lines: 2 N in place of 2 O beside it at the O vacancy of amorphous InGaZnO₄ in a stack of amorphous SiO₂ on amorphous InGaZnO₄ (model 2), by its depth at interface 1, amorphous InGaZnO₄ under amorphous SiO₂"], "model": "The clean cell has 245 atoms and is 11.0 × 11.0 Å in the plane. It repeats 14 Å of amorphous InGaZnO₄ and 13 Å of amorphous SiO₂, with no vacuum. The periodic stack has 14 Å of amorphous InGaZnO₄ and 13 Å of amorphous SiO₂, with two abrupt interfaces and no hydrogen. Both glasses were melted and quenched together, with walls to keep their cations from mixing, on the learned potential NEP89, and then annealed on the learned potential PET-MAD, while a restraint kept the layers from polarising along the normal. This one was chosen from 8 that r²SCAN relaxed, by their energies, gaps, built-in fields and odd coordinations. r²SCAN aged it by keeping whichever of 280 local disturbances lowered it, and relaxed its atoms and its period at a fixed area. It is one model of many possible local structures.", "method": "XPS binding energies by ΔSCF in VASP 6.6.1, with plane waves to 420 eV and PAW potentials, in the screened hybrid HSE06, the meta-GGA r²SCAN and the GGA PBEsol, each self-consistent. A binding energy is the total energy with one core electron taken from one atom, less the ground state's, with the atoms held. The valence electrons relax about the hole. The hole is spherical and has no spin, and the other core electrons are frozen, so there are no multiplets, spin–orbit splittings, satellites or widths. The structures were relaxed beforehand in our DFT code's HSE06. The runs have the one k-point (¼, ¼, ¼). The electron leaves the cell, and the hole's periodic images are removed by this study's own solution of Komsa and Pasquarello's model, with the layers' calculated optical permittivities. That leaves a lone hole at its nearest interface, with the thick layer on each side going on for ever, and with any layer of under 8.5 Å between them as it is. No layer has free carriers. The defect has the lowest form that a search found near its site, from starts that were built by rule or proposed by learned potentials. It's named as it was built, and its bonds show what it became. Only a few of the added and near atoms have a hole. Most near ones were picked for a bond to an added atom or for the largest change of their potential in our DFT code, so they aren't typical. Each charge has the spin that a search for lower electronic states found in our DFT code, and keeps it with the hole. Of the charges that stayed at the defect, those given are up to three that HSE06 has lowest as the Fermi level crosses the upper half of the gap of amorphous InGaZnO₄, with the one at its top, and the neutral one of a bare O vacancy. None under −4 was tried, and those over +4 only for some impurities and added protons. The defect's own images are removed by that model too, with static permittivities, and its cell is lined up with the clean stack at the far atoms. The PAW files are Ga_d, In_d, N, O, Si_GW and Zn. VASP's warning from BRMIX comes once, as a charged cell's run starts from neutral atoms' densities, and is harmless there. Where mixing didn't settle, a run went on by direct minimisation, and any error from FEXCP is that first try's.", "known_errors": "Against measurements, this study's HSE06 values (r²SCAN's at metals) were off on average by 0.32 eV (28.4%) in 55 shifts of atoms at interfaces or defects (with the right sign in 50 of the 51 of 0.3 eV or more), 0.33 eV (12.1%) in 16 shifts between layers (with the right sign in 16 of the 16 of 0.3 eV or more) and 0.42 eV (42% of a typical shift of 1 eV) in 38 lines counted from another element's or from a metal's Fermi level. Our marks are 25% with nine right signs in ten for each of the first two groups, and 0.5 eV for the third. By those, the first misses. Without GeO₂'s values, whose miss led us to change Ge's PAW file, the first group was 0.29 eV (26.6%) off, and the first misses. 49 more measured values have no calculated one. A measured peak's assignment to a bonding is itself often inferred, and some were measured on another shell, as Ga's and Ge's 3d. Of the shifts in the first two groups, In's 2 were 0.20 eV (41%) off, too small; O's 12 were 0.50 eV (32.1%) off. As a test of the frozen core, HSE06's shifts between gas molecules were set against all-electron ΔSCF in PySCF: N 1s was, on average over 5 shifts, 0.07 eV (2%) off; In 3d was, in one shift, within 0.01 eV (1%); Zn 2p was, on average over 2 shifts, 0.07 eV (5%) too small; O 1s was, on average over 15 shifts, 0.02 eV (1%) off. In r²SCAN, a cell of twice the area moved six shifts in three clean stacks by up to 0.04 eV (4% of a shift of 1 eV), and a 4 × 4 mesh of k-points by up to 0.01. A shift between two layers includes this model's interface dipole. Its error can only be judged from the band offsets, which have the functional's own error too. In our DFT code's HSE06 its barrier for holes from amorphous InGaZnO₄ into amorphous SiO₂, as a mean over its interfaces, is 0.48 eV (30%) under one laboratory's measurement. Over this study's defects the size checks average 0.02, 0.03 and 0.07 eV at charges 0, ±1 and ±2 (about 9, 3 and 6% of the initial-state changes), though far-reaching forms have none. At ±3 and ±4, where few have one, the correction for the defect's images averages 0.4 eV (25%). No higher charge has one, so those are the least sure. ", "notes": ["With the defect in charge +6, the defect has rebonded, and left the site at which it was built; Zn44 lies 1.5 Å from its own site in the clean stack; 48 bonds beyond the defect's own atoms have formed or broken, so the changes include a rearrangement of the stack; the far atoms' levels scatter by up to 0.34 eV about the model of its charge (34% of a shift of 1 eV), so the correction and line-up that all its values share are less sure.", "With the defect in charge +5, the defect has rebonded, and left the site at which it was built; Zn44 lies 1.5 Å from its own site in the clean stack; 48 bonds beyond the defect's own atoms have formed or broken, so the changes include a rearrangement of the stack; the far atoms' levels scatter by up to 0.31 eV about the model of its charge (31% of a shift of 1 eV), so the correction and line-up that all its values share are less sure.", "With the defect in charge 0, a neighbouring N has moved into the vacant site; N247 lies 3.7 Å from the site of O127, on which it was put; 15 bonds beyond the defect's own atoms have formed or broken, so the changes include a rearrangement of the stack.", "An unpaired electron splits the lines of the atoms that it lies on, and the values are of the mean.", "No value is given where a run didn't converge or gave no result. That is so in HSE06 for N247 in charge +6 and In33 in charge +6.", "No value is given where the hole pulls an empty level under the filled ones, and draws electrons into it, which sudden photoemission need not do. That is so in r²SCAN and PBEsol for N247 in charge +6, In33 in charge +6, N247 in charge +5 and In33 in charge +5.", "A hole and its periodic images can pull an empty level under the filled ones, and the lowest state then has electrons in that level, which sudden photoemission need not put there. Where that happened or was likely, or the run didn't settle, the value is instead that of the state which direct minimisation reaches from the ground state's orbitals, with no empty bands, of which VASP warns. That is so in PBEsol for Zn44 in charge +6 and O126 in charge +6.", "No value is given where the hole moves an electron from one of the defect's orbitals to another, which sudden photoemission need not do. That is so in HSE06 for N247 in charge +5.", "No value is given where it wasn't run, as r²SCAN's hole had drawn electrons into an empty level. That is so in HSE06 for In33 in charge +5.", "No value is given where the far atoms' levels don't move as a lone hole would move them, so that its images can't be removed. That is so in PBEsol for Zn44 in charge +5."], "conventions": "A shift is positive where the binding energy is higher, and counts from a layer's mean line in the clean stack: In 3d, Zn 2p and O 1s from that of the amorphous InGaZnO₄. A mean line is that of the layer's regular inner atoms, with their mean initial state and the mean screening of up to three of them. A shift's initial-state part is that of the core's Kohn–Sham level in the ground state, and its final-state part is the rest, which comes from how the hole is screened. Each binding energy is calculated as a difference from the same line in a gas, and put on an absolute scale by the measured N 1s at 405.56 eV in NH₃ (as given in Huang, J. Chem. Theory Comput., 20, 7990, 2024), Zn 2p₃/₂ at 1029.1 eV in Zn (as given in J. Chem. Phys., 68, 696, 1978) and O 1s at 539.9 eV in H₂O (as given in Huang, J. Chem. Theory Comput., 20, 7990, 2024). A shift uses no measured value. The valence edge of amorphous InGaZnO₄ is its bulk's, at the layer's middle in the clean stack, in each functional's own bands, and a crystal's includes spin–orbit coupling. Its distance from this cell's last filled level is our DFT code's, with r²SCAN's for PBEsol. A measurement from the Fermi level is higher by that level's height over the edge. An IAO charge is an atom's charge in our DFT code's intrinsic atomic orbitals, in HSE06, without the hole. Atoms keep their numbers in the clean stack. A depth counts from the plane that divides two layers, which an interface's own atoms can lie on either side of. Interface 1 is amorphous InGaZnO₄ under amorphous SiO₂. Interface 2 is amorphous InGaZnO₄ over amorphous SiO₂. Added atoms follow the last. A change is an atom's binding energy with the defect, less its own in the clean stack. Places in Å count from the defect's centre, with z across the layers. In the model of the images the defect is three Gaussian charges of either sign, at that centre and 4 Å above and below it, which add up to its own and are fitted to the far atoms' levels.", "mean_lines_of_the_clean_stack": [{"line": "In 3d", "layer": "amorphous InGaZnO₄", "inner_atoms": 8, "of_which_a_hole_counts_in_the_mean": 3, "shift_eV": "the zero", "In 3d binding energy from the valence edge of amorphous InGaZnO₄, less that of gaseous InCl₃ from the vacuum, eV": {"HSE06": -10.94, "r²SCAN": -10.19, "PBEsol": -9.98}, "standard_deviation_of_their_initial_state_shifts_in_PBEsol_eV": 0.25, "slope_of_the_layer's_initial_state_shifts_along_z_in_PBEsol_eV_per_nm": -0.07, "part of the line that is screening by the other layers, in the continuum model, eV": 0.05}, {"line": "Zn 2p", "layer": "amorphous InGaZnO₄", "inner_atoms": 10, "of_which_a_hole_counts_in_the_mean": 3, "shift_eV": "the zero", "Zn 2p₃/₂ binding energy from the valence edge of amorphous InGaZnO₄, eV": {"HSE06": 1018.98, "r²SCAN": 1019.67, "PBEsol": 1019.78}, "standard_deviation_of_their_initial_state_shifts_in_PBEsol_eV": 0.25, "slope_of_the_layer's_initial_state_shifts_along_z_in_PBEsol_eV_per_nm": -0.07, "part of the line that is screening by the other layers, in the continuum model, eV": 0.05}, {"line": "O 1s", "layer": "amorphous InGaZnO₄", "inner_atoms": 46, "of_which_a_hole_counts_in_the_mean": 3, "shift_eV": "the zero", "O 1s binding energy from the valence edge of amorphous InGaZnO₄, eV": {"HSE06": 527.93, "r²SCAN": 528.75, "PBEsol": 529.07}, "standard_deviation_of_their_initial_state_shifts_in_PBEsol_eV": 0.33, "slope_of_the_layer's_initial_state_shifts_along_z_in_PBEsol_eV_per_nm": -0.07, "part of the line that is screening by the other layers, in the continuum model, eV": 0.04}, {"line": "O 1s", "layer": "amorphous SiO₂", "inner_atoms": 34, "of_which_a_hole_counts_in_the_mean": 3, "shift_eV": {"HSE06": 1.82, "r²SCAN": 1.83, "PBEsol": 1.73}, "O 1s binding energy from the valence edge of amorphous InGaZnO₄, eV": {"HSE06": 529.75, "r²SCAN": 530.58, "PBEsol": 530.8}, "standard_deviation_of_their_initial_state_shifts_in_PBEsol_eV": 0.21, "slope_of_the_layer's_initial_state_shifts_along_z_in_PBEsol_eV_per_nm": -0.48, "part of the line that is screening by the other layers, in the continuum model, eV": -0.09}], "the_same_atoms_in_the_clean_stack": [{"atom": "In33", "place": "1.3 Å into the amorphous InGaZnO₄ from interface 1", "bonds_angstrom": {"O106": 2.097, "O122": 2.111, "O79": 2.151, "O241": 2.169, "O78": 2.19, "O186": 2.351}, "iao_charge": 1.25, "In 3d shift, eV": {"HSE06": 0.2, "r²SCAN": 0.19, "PBEsol": 0.19}, "parts_of_PBEsol's_shift_eV": {"initial_state": -0.03, "final_state": 0.22}}, {"atom": "Zn44", "place": "1.4 Å into the amorphous InGaZnO₄ from interface 1", "bonds_angstrom": {"O224": 1.907, "O106": 1.925, "O186": 1.97, "O234": 2.048}, "iao_charge": 1.53, "Zn 2p shift, eV": {"HSE06": 0.39, "r²SCAN": 0.35, "PBEsol": 0.36}, "parts_of_PBEsol's_shift_eV": {"initial_state": 0.2, "final_state": 0.16}}, {"atom": "O126", "place": "3.2 Å into the amorphous InGaZnO₄ from interface 1", "bonds_angstrom": {"Ga6": 1.784, "Zn48": 2.015, "In32": 2.085}, "bond_angles_degrees": [84, 113, 160], "iao_charge": -0.93, "O 1s shift, eV": {"HSE06": -0.35, "r²SCAN": -0.36, "PBEsol": -0.36}, "parts_of_PBEsol's_shift_eV": {"initial_state": -0.48, "final_state": 0.12}}], "with_the_defect": [{"charge": "+6", "net_spin_moment_mu_B": 0, "Fermi levels at which our DFT code's HSE06 has it lowest of the charges that stayed at the defect, in eV over the valence edge of amorphous InGaZnO₄ where that layer comes nearest, in a gap of 2.62 eV": [0.0], "place": "4.0 Å into the amorphous InGaZnO₄ from interface 1", "new_bonds_angstrom": {"Ga3–O73": 1.98, "Ga12–O109": 1.88, "Ga17–O215": 1.78, "Ga18–O179": 2.15, "Ga19–O82": 1.86, "Ga19–O126": 1.83, "Ga19–O224": 1.87, "Ga19–O234": 1.84, "In24–O212": 2.41, "In25–O135": 2.31, "In26–O236": 2.44, "In27–O63": 2.3, "In27–O107": 2.25, "In29–O78": 2.18, "In29–O98": 2.13, "In32–O222": 2.04, "In34–O184": 2.16, "In40–O80": 2.13, "In40–O105": 2.23, "Zn44–O90": 1.97, "Zn51–O188": 1.94, "Zn53–O139": 2.1, "Zn55–O88": 1.98, "Zn55–O105": 2.09, "Zn60–O66": 2.18, "N246–N247": 1.09}, "broken_bonds_angstrom": {"Ga8–O188": 3.31, "Ga11–O119": 2.69, "Ga17–O191": 3.3, "Ga19–O107": 3.66, "In21–O178": 2.96, "In24–O122": 2.96, "In25–O109": 3.73, "In25–O110": 3.14, "In27–O105": 3.14, "In29–O224": 3.52, "In29–O234": 4.0, "In32–O126": 3.09, "In32–O234": 4.07, "In33–O78": 3.22, "In34–O82": 3.64, "In34–O222": 3.7, "In38–O109": 2.57, "In40–O82": 3.58, "Zn48–O105": 4.87, "Zn50–O135": 3.08, "Zn51–O133": 3.04, "Zn51–O179": 3.38, "Zn53–O68": 2.43, "Zn53–O73": 4.4, "Zn54–O188": 2.88, "Zn55–O215": 3.72, "Zn55–O230": 2.79, "Zn58–O113": 2.87}, "atoms_with_a_hole": [{"atom": "N247", "which": "added", "place": "4.9 Å into the amorphous InGaZnO₄ from interface 1", "bonds_angstrom": {"N246": 1.088}, "iao_charge": 0.04}, {"atom": "In33", "which": "3.5 Å from the defect's centre", "place": "1.0 Å into the amorphous InGaZnO₄ from interface 1", "bonds_angstrom": {"O122": 2.032, "O79": 2.044, "O186": 2.055, "O241": 2.169}, "iao_charge": 1.33}, {"atom": "Zn44", "which": "4.5 Å from the defect's centre", "place": "0.9 Å into the amorphous InGaZnO₄ from interface 1", "bonds_angstrom": {"O90": 1.967, "O186": 1.982, "O234": 1.985, "O224": 2.179}, "iao_charge": 1.55, "Zn 2p shift, eV": {"HSE06": 2.61, "r²SCAN": 2.49, "PBEsol": 2.33}, "parts_of_PBEsol's_shift_eV": {"initial_state": 2.09, "final_state": 0.24}, "change_eV": {"HSE06": 2.22, "r²SCAN": 2.14, "PBEsol": 1.97}, "parts_of_PBEsol's_change_eV": {"initial_state": 1.89, "final_state": 0.08}}, {"atom": "O126", "which": "2.6 Å from the defect's centre", "place": "3.2 Å into the amorphous InGaZnO₄ from interface 1", "bonds_angstrom": {"Ga19": 1.833, "Ga6": 1.851, "Zn48": 2.109}, "bond_angles_degrees": [99, 121, 140], "iao_charge": -0.89, "O 1s shift, eV": {"HSE06": 2.13, "r²SCAN": 2.02, "PBEsol": 1.89}, "parts_of_PBEsol's_shift_eV": {"initial_state": 1.76, "final_state": 0.13}, "change_eV": {"HSE06": 2.48, "r²SCAN": 2.39, "PBEsol": 2.25}, "parts_of_PBEsol's_change_eV": {"initial_state": 2.23, "final_state": 0.02}}], "near_atoms_angstrom": {"N247": [0.38, -0.03, -0.92], "N246": [-0.67, 0.22, -0.76], "O126": [-1.48, -1.99, 0.72], "O122": [1.89, 1.48, 0.99], "O215": [-0.65, 2.7, 0.17], "O234": [1.72, -1.97, 1.21], "Ga19": [0.03, -2.59, 1.57], "O113": [-1.96, 0.83, 2.19], "Ga6": [-2.64, -0.82, 1.56], "Ga12": [3.05, 0.91, -0.4], "In33": [1.56, 0.97, 2.93], "Zn48": [-2.53, -2.24, -1.09], "O89": [-2.83, -0.72, -2.26], "Zn60": [0.2, -2.3, -2.94], "O109": [3.18, 0.04, -2.06], "O230": [-1.91, 2.15, -2.73], "Ga15": [-3.23, 1.07, -2.05], "O65": [1.28, -0.77, -3.69], "Ga3": [2.22, 1.03, -3.25], "O224": [0.26, -2.39, 3.41], "O241": [-0.13, 1.22, 4.27], "Zn44": [2.41, -2.4, 3.02]}, "PBEsol's initial-state changes of the near atoms' lines, with no hole, eV": {"O126 1s": 2.23, "O122 1s": 1.35, "O215 1s": 1.11, "O234 1s": 1.09, "Ga19 2p": 1.74, "O113 1s": 1.52, "Ga6 2p": 1.63, "Ga12 2p": 1.1, "In33 3d": 2.38, "Zn48 2p": 1.53, "O89 1s": 1.52, "Zn60 2p": 1.4, "O109 1s": 0.85, "O230 1s": 1.15, "Ga15 2p": 1.27, "O65 1s": 1.1, "Ga3 2p": 1.35, "O224 1s": 2.13, "O241 1s": 2.0, "Zn44 2p": 1.89}}, {"charge": "+5", "net_spin_moment_mu_B": 1, "hirshfeld_spins_in_dft's_HSE06": {"In33": 0.51}, "place": "4.0 Å into the amorphous InGaZnO₄ from interface 1", "new_bonds_angstrom": {"Ga3–O73": 1.98, "Ga12–O109": 1.89, "Ga17–O215": 1.79, "Ga19–O82": 1.87, "Ga19–O126": 1.84, "Ga19–O224": 1.86, "Ga19–O234": 1.84, "In25–O135": 2.31, "In26–O236": 2.48, "In27–O63": 2.29, "In27–O107": 2.25, "In29–O78": 2.13, "In29–O98": 2.15, "In30–O230": 2.14, "In32–O222": 2.03, "In34–O184": 2.16, "In36–O192": 2.45, "In40–O80": 2.16, "In40–O105": 2.23, "Zn44–O90": 1.96, "Zn51–O188": 1.95, "Zn53–O92": 2.13, "Zn53–O139": 2.11, "Zn55–O88": 1.98, "Zn55–O105": 2.07, "Zn60–O66": 2.21, "N246–N247": 1.09}, "broken_bonds_angstrom": {"Ga8–O188": 3.27, "Ga11–O119": 2.81, "Ga17–O191": 3.35, "Ga19–O107": 3.65, "In21–O178": 2.84, "In23–O192": 2.61, "In24–O99": 2.59, "In25–O109": 3.63, "In25–O110": 3.04, "In27–O105": 3.16, "In29–O224": 3.51, "In29–O234": 4.01, "In32–O126": 3.17, "In32–O234": 4.06, "In33–O78": 3.38, "In34–O82": 3.74, "In34–O222": 3.77, "In40–O82": 3.64, "Zn48–O105": 4.9, "Zn50–O135": 3.05, "Zn51–O133": 3.01, "Zn51–O179": 3.34, "Zn53–O68": 2.4, "Zn53–O73": 4.33, "Zn54–O188": 2.79, "Zn55–O215": 3.79, "Zn55–O230": 2.8, "Zn58–O113": 2.71}, "atoms_with_a_hole": [{"atom": "N247", "which": "added", "place": "4.8 Å into the amorphous InGaZnO₄ from interface 1", "bonds_angstrom": {"N246": 1.088}, "iao_charge": 0.04}, {"atom": "In33", "which": "3.2 Å from the defect's centre", "place": "1.1 Å into the amorphous InGaZnO₄ from interface 1", "bonds_angstrom": {"O79": 2.123, "O186": 2.138, "O122": 2.212, "O241": 2.407}, "iao_charge": 0.96}, {"atom": "Zn44", "which": "4.5 Å from the defect's centre", "place": "0.9 Å into the amorphous InGaZnO₄ from interface 1", "bonds_angstrom": {"O186": 1.951, "O90": 1.964, "O234": 1.998, "O224": 2.165}, "iao_charge": 1.55, "Zn 2p shift, eV": {"HSE06": 2.19, "r²SCAN": 2.11}, "change_eV": {"HSE06": 1.8, "r²SCAN": 1.76}}, {"atom": "O126", "which": "2.6 Å from the defect's centre", "place": "3.3 Å into the amorphous InGaZnO₄ from interface 1", "bonds_angstrom": {"Ga19": 1.836, "Ga6": 1.856, "Zn48": 2.062}, "bond_angles_degrees": [100, 121, 138], "iao_charge": -0.89, "O 1s shift, eV": {"HSE06": 1.93, "r²SCAN": 1.83, "PBEsol": 1.68}, "parts_of_PBEsol's_shift_eV": {"initial_state": 1.62, "final_state": 0.06}, "change_eV": {"HSE06": 2.28, "r²SCAN": 2.2, "PBEsol": 2.04}, "parts_of_PBEsol's_change_eV": {"initial_state": 2.1, "final_state": -0.06}}], "near_atoms_angstrom": {"N247": [0.43, 0.0, -0.88], "N246": [-0.63, 0.21, -0.79], "O126": [-1.56, -1.94, 0.7], "O215": [-0.7, 2.67, 0.21], "O122": [2.06, 1.6], "O234": [1.65, -1.99, 1.19], "Ga19": [-0.06, -2.56, 1.55], "In33": [1.25, 0.74, 2.83], "Ga12": [3.08, 0.93, -0.49], "Ga6": [-2.76, -0.81, 1.57], "O113": [-2.26, 0.89, 2.19], "Zn48": [-2.57, -2.24, -1.07], "O89": [-2.85, -0.73, -2.26], "Zn60": [0.14, -2.31, -2.94], "O80": [2.27, 2.41, -1.74], "O109": [3.19, 0.06, -2.17], "O65": [1.2, -0.76, -3.69], "O230": [-1.93, 2.13, -2.76], "Ga15": [-3.27, 1.06, -2.07], "Ga3": [2.19, 1.08, -3.29], "O224": [0.16, -2.41, 3.39], "Zn44": [2.29, -2.42, 3.03]}, "PBEsol's initial-state changes of the near atoms' lines, with no hole, eV": {"O126 1s": 2.1, "O215 1s": 0.94, "O122 1s": 1.11, "O234 1s": 0.9, "Ga19 2p": 1.55, "In33 3d": 1.6, "Ga12 2p": 0.95, "Ga6 2p": 1.37, "O113 1s": 1.17, "Zn48 2p": 1.37, "O89 1s": 1.4, "Zn60 2p": 1.31, "O80 1s": 1.4, "O109 1s": 0.74, "O65 1s": 0.96, "O230 1s": 1.05, "Ga15 2p": 1.14, "Ga3 2p": 1.25, "O224 1s": 1.84, "Zn44 2p": 1.6}}, {"charge": "0", "net_spin_moment_mu_B": 0, "place": "2.6 Å into the amorphous InGaZnO₄ from interface 1", "new_bonds_angstrom": {"Ga5–O107": 2.02, "Ga6–N246": 2.04, "Ga15–N246": 1.88, "Ga17–N246": 1.97, "Ga19–O126": 1.96, "Ga19–N246": 1.92, "Ga19–N247": 1.9, "In26–O73": 2.46, "In28–N247": 2.36, "In32–O222": 2.2, "In33–N247": 2.07, "In36–O192": 2.21, "Zn44–N247": 1.92, "Zn53–O139": 2.2}, "broken_bonds_angstrom": {"Ga8–O238": 3.06, "Ga11–O119": 3.0, "Ga15–O191": 2.83, "In25–O110": 2.82, "In32–O107": 3.26, "In33–O186": 2.83, "In34–O192": 3.06, "In36–O87": 3.06, "In38–O109": 2.56, "Zn44–O234": 2.37, "Zn48–O107": 3.55, "Zn56–O86": 3.41}, "atoms_with_a_hole": [{"atom": "N247", "which": "added", "place": "1.6 Å into the amorphous InGaZnO₄ from interface 1", "bonds_angstrom": {"Ga19": 1.903, "Zn44": 1.923, "In33": 2.074, "In28": 2.361}, "iao_charge": -1.13, "N 1s binding energy from the valence edge of amorphous InGaZnO₄, eV": {"HSE06": 394.02, "r²SCAN": 394.72, "PBEsol": 395.25}}, {"atom": "In33", "which": "bonded to the added N", "place": "1.2 Å into the amorphous InGaZnO₄ from interface 1", "bonds_angstrom": {"N247": 2.074, "O79": 2.119, "O241": 2.153, "O122": 2.173, "O78": 2.212}, "iao_charge": 1.17, "In 3d shift, eV": {"HSE06": -0.12, "r²SCAN": -0.12, "PBEsol": -0.09}, "parts_of_PBEsol's_shift_eV": {"initial_state": -0.16, "final_state": 0.07}, "change_eV": {"HSE06": -0.32, "r²SCAN": -0.31, "PBEsol": -0.27}, "parts_of_PBEsol's_change_eV": {"initial_state": -0.13, "final_state": -0.14}}, {"atom": "Zn44", "which": "bonded to the added N", "place": "1.0 Å into the amorphous InGaZnO₄ from interface 1", "bonds_angstrom": {"O224": 1.91, "N247": 1.923, "O186": 1.932}, "bond_angles_degrees": [106, 124, 125], "iao_charge": 1.49, "Zn 2p shift, eV": {"HSE06": 0.03, "r²SCAN": 0.02, "PBEsol": 0.06}, "parts_of_PBEsol's_shift_eV": {"initial_state": 0.17, "final_state": -0.11}, "change_eV": {"HSE06": -0.36, "r²SCAN": -0.34, "PBEsol": -0.3}, "parts_of_PBEsol's_change_eV": {"initial_state": -0.03, "final_state": -0.27}}, {"atom": "O126", "which": "2.5 Å from the defect's centre", "place": "3.4 Å into the amorphous InGaZnO₄ from interface 1", "bonds_angstrom": {"Ga19": 1.964, "Zn48": 1.981, "In32": 2.077, "Ga6": 2.092}, "iao_charge": -0.9, "O 1s shift, eV": {"HSE06": 0.12, "r²SCAN": 0.11, "PBEsol": 0.13}, "parts_of_PBEsol's_shift_eV": {"initial_state": 0.17, "final_state": -0.04}, "change_eV": {"HSE06": 0.48, "r²SCAN": 0.47, "PBEsol": 0.48}, "parts_of_PBEsol's_change_eV": {"initial_state": 0.65, "final_state": -0.17}}], "near_atoms_angstrom": {"Ga19": [0.13, -0.57, -0.87], "N247": [0.47, -0.25, 0.98], "N246": [-1.38, 0.54, -1.32], "O126": [-1.11, -2.09, -0.76], "Ga6": [-2.44, -0.65, -0.04], "In33": [1.54, 1.48, 1.4], "Ga17": [-1.58, 2.17, -0.24], "O107": [1.35, -1.17, -2.09], "O113": [-2.43, 1.0, 0.98], "Zn44": [1.7, -1.58, 1.65], "In28": [-1.25, 0.13, 2.55], "O78": [0.14, 2.85, 0.36], "O120": [-2.34, -1.44, 1.68], "O241": [0.27, 1.54, 3.14], "O122": [2.83, 2.11, -0.23], "O234": [2.1, -2.95, -0.25], "Ga15": [-2.0, 0.64, -3.08], "O186": [3.15, -0.59, 2.44], "O89": [-1.59, -1.11, -3.68], "O191": [-2.56, 3.06, -1.72], "O230": [-1.07, 1.7, -4.29]}, "PBEsol's initial-state changes of the near atoms' lines, with no hole, eV": {"Ga19 2p": -0.12, "O126 1s": 0.65, "Ga6 2p": 0.05, "In33 3d": -0.13, "Ga17 2p": -0.21, "O107 1s": -0.09, "O113 1s": -0.76, "Zn44 2p": -0.03, "In28 3d": -0.64, "O78 1s": -0.01, "O120 1s": -0.47, "O241 1s": -0.82, "O122 1s": 0.38, "O234 1s": -0.21, "Ga15 2p": -0.11, "O186 1s": -0.69, "O89 1s": 0.25, "O191 1s": 0.0, "O230 1s": 0.11}}], "agreement_of_the_functionals_on_the_changes": {"margin": 0.1, "all methods": {"on_each_atom's_sign": {"agree": 7, "disagree": 0}, "on_each_pair's_order": {"agree": 19, "disagree": 0, "too_close_to_tell": 2}}, "r²SCAN against HSE06": {"on_each_atom's_sign": {"agree": 7, "disagree": 0}, "on_each_pair's_order": {"agree": 19, "disagree": 0, "too_close_to_tell": 2}, "mean_difference": -0.0386, "mean_absolute_difference_as_percent_of_the_mean_size": 3.3, "mean_absolute_difference_in_changes_between_atoms_as_percent_of_their_mean_size": 3.8}, "PBEsol against HSE06": {"on_each_atom's_sign": {"agree": 6, "disagree": 0}, "on_each_pair's_order": {"agree": 13, "disagree": 0, "too_close_to_tell": 2}, "mean_difference": -0.102, "mean_absolute_difference_as_percent_of_the_mean_size": 10.2, "mean_absolute_difference_in_changes_between_atoms_as_percent_of_their_mean_size": 11.2}}, "median minutes for one hole on 32 CPUs, with each functional starting from the last one's orbitals": {"PBEsol": 6.8, "r²SCAN": 7.5, "HSE06": 67.3}, "run_times": ["single points of the ground state in VASP, in PBEsol, then r²SCAN, then HSE06, 4 runs (244 to 245 atoms): 4,567 to 13,241 s each on 32 vCPUs (AMD EPYC).", "single points with a core hole in VASP, in PBEsol, then r²SCAN, then HSE06, 26 runs (244 to 245 atoms): 3,062 to 16,011 s each on 32 vCPUs (AMD EPYC, Intel Xeon).", "single points with a core hole and no empty bands in VASP, from PBEsol's ground state, in PBEsol, 2 runs (244 atoms): 487 to 525 s each on 32 vCPUs (AMD EPYC).", "single points with a core hole in VASP, in PBEsol, then r²SCAN (244 atoms): 7,887 s on 32 vCPUs (AMD EPYC)."]}